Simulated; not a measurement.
{"formula": "Y3ScS6", "space_group": "Pnnm", "property": "refractive index and optical absorption", "method": {"name": "r²SCAN by independent particles, moved to HSE06's gap, without excitons, local fields, phonons or spin–orbit coupling", "program": "dft", "known_error": "In our tests on 54 crystals with direct gaps over 1.2 eV, it missed the refractive index measured below the gap by 3% on average, while Abbe numbers were about a quarter too high, and absorption near the edge was often only half the measured."}, "notes": ["The onsets share the error of HSE06's gap. In our tests on 150 semiconductors to which it gave 1 to 4 eV, HSE06 missed the measured gap by 0.3 eV on average, and was up to about 1 eV too narrow in ionic ones."], "caution": "Some of these results are doubtful; see the notes after them.", "structure": {"cell": {"a": 13.53, "b": 16.333, "c": 3.807}, "sites": [["Y", "4g", 0.2489, 0.1023, 0], ["Y", "4g", 0.3157, 0.8508, 0], ["Y", "4g", 0.4549, 0.2788, 0], ["Sc", "2a", 0, 0, 0], ["Sc", "2c", 0, 0.5, 0], ["S", "4g", 0.1075, 0.2483, 0], ["S", "4g", 0.12, 0.8859, 0], ["S", "4g", 0.1862, 0.71, 0], ["S", "4g", 0.1876, 0.4776, 0], ["S", "4g", 0.4073, 0.5783, 0], ["S", "4g", 0.4803, 0.1044, 0]], "relaxed_in": "r²SCAN", "starting_structure": "a guess, made by putting other elements into another crystal's structure, and relaxing or resizing it with learned potentials"}, "values": {"refractive_index_at_long_wavelengths": 2.65, "electronic_permittivity": 7.05, "refractive_index_at_589_nm": 2.88, "refractive_index_at_589_nm_by_polarisation": {"along a": 2.87, "along b": 2.91, "along c": 2.86}, "birefringence_at_long_wavelengths": 0.056, "birefringence_at_589_nm": 0.052, "abbe_number": null, "onset_of_direct_absorption_at_1_per_μm_eV": 1.95, "onset_above_band_gap_eV": 0.57, "onset_of_direct_absorption_at_10_per_μm_eV": 3.29, "direct_absorption_at_589_nm_per_μm": 1.7, "efficiency_of_an_ideal_solar_cell_0.5_μm_thick_by_direct_absorption_percent": 16.5}, "ground_state": {"method": "r²SCAN", "program": "dft", "energy_above_hull_meV_per_atom": 13, "magnetic_order": "none"}, "notes_on_the_results": {"notes": ["Every transition is moved up by 0.50 eV, which makes the least direct gap 1.38 eV, as in HSE06. That is also its band gap.", "The transition across r²SCAN's least direct gap, at Γ, is weak: its Kane energy 2|p|²/m is 0.02 eV, as a mean over polarisations (0.05 along a, 0.00 along b and 0.00 along c). The first transition at that point whose mean Kane energy is 1 eV or more lies 1.90 eV higher.", "Direct absorption that is under 1 per μm, but can still matter in a thick piece, begins at the least direct gap of 1.38 eV.", "Some polarisation reaches 1 per μm at 1.85 eV, and at 2.49 eV all of them do, a spread of 0.64 eV. By axis, it is first reached at 2.01 eV along a, 1.85 eV along b and 2.49 eV along c.", "Up to 8 eV, the mean ε₂, smoothed by 0.1 eV, has a peak of 11 at 5.9 eV.", "Light of 589 nm lies above the direct gap, so the index there is the real part of a complex one, which we haven't tested and which can change fast with the wavelength. The mean index rises by 0.1152 from 656 to 486 nm, for an Abbe number of 16.3, which doesn't count, since the crystal absorbs at or near those wavelengths.", "Sunlight (AM1.5G) offers 33.5 mA/cm² above the band gap of 1.38 eV, of which a film 500 nm thick on a mirror, with no reflection at its front, absorbs 16.8. With only the radiative loss of a perfect absorber with that gap, a film's efficiency would be 16.5%.", "The remaining notes are on the crystal's structure and ground state.", "At its size, the gap in r²SCAN is typically 20 to 40% too narrow, by our tests, and can be under half the real one."]}, "run_times": {"this_property": ["HSE06 single point with band energies (40 atoms, 10 k-points, bands at 3 k-points): 43 s on 32 vCPUs (Intel Xeon).", "r²SCAN single point with independent-particle optics (40 atoms, 60 k-points, 30-point k-mesh for the optics, 399 bands, k·p interpolation between the k-points): 62 s on 16 vCPUs (AMD EPYC).", "r²SCAN single point with independent-particle optics (40 atoms, 60 k-points, 1 k-point for the optics, 136 empty bands): 35 s on 16 vCPUs (AMD EPYC).", "Together these used 49 vCPU-minutes."]}}